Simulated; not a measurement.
{"formula": "La2CuZn", "space_group": "P4/mmm", "property": "relaxed structure and formation energy", "method": {"name": "r²SCAN", "program": "dft", "known_error": "On alloys and other crystals with few anions or none in our tests, it missed measured formation enthalpies by 0.05 eV per atom and volumes by 1.5% on average. Its competing phases and elements may have used any of our builds. Put on one zero, their energies agreed within 0.13 meV per atom in nine of ten, but about one magnetic run in fifty ended in another state."}, "notes": ["A learned potential took the relaxation's first steps, and DFT finished it. No distortion of lower symmetry was looked for, except any that an order of spins or orbitals brings, so the crystal may be unstable against one.", "The hull is built from a list of measured and predicted phases of these elements, in the same method. Most of those were relaxed by a learned potential and then loosely by DFT, which in a few left the potential's cell as it was.", "In our tests the cohesive energies of 22 transition metals missed by 0.4 eV per atom on average, and a compound carries its elements' errors in proportion.", "The states at the Fermi level are averaged over about 0.1 eV.", "The formation energy is relative to double hcp La, fcc Cu and hcp Zn."], "values": {"formation_energy_eV_per_atom": -0.203, "energy_above_hull_meV_per_atom": 43, "cohesive_energy_eV_per_atom": 3.51, "band_gap_eV": 0.0, "states_at_fermi_level_per_eV_per_atom": 1.06, "unenhanced_sommerfeld_coefficient_mJ_per_K2_per_mol_of_atoms": 2.51, "density_g_per_cm3": 6.64, "volume_Å3_per_atom": 25.43, "magnetic_order": "none", "dimensions_of_bonding": 3, "is_polar": false, "nearest_neighbours_Å": {"La–Cu": 3.21, "La–Zn": 3.21}, "neighbours": {"La": "4 Cu at 3.21 Å, 4 Zn at 3.21 Å and 6 La (4 at 3.70 and 2 at 3.71 Å)", "Cu": "8 La at 3.21 Å [cube]", "Zn": "8 La at 3.21 Å [cube]"}, "shortest_distances_of_other_pairs_Å": {"Cu–Zn": 3.7, "Cu–Cu": 3.71, "Zn–Zn": 3.71}, "lowest_mixture_of_other_formulas": [{"formula": "LaCu2", "space_group": "P6/mmm", "share_of_atoms": 0.375, "formation_energy_eV_per_atom": -0.195, "structure_is_from": "the Materials Project"}, {"formula": "La2Zn", "space_group": "I4/mmm", "share_of_atoms": 0.375, "formation_energy_eV_per_atom": -0.242, "structure_is_by_analogy": true}, {"formula": "LaZn", "space_group": "Pm-3m", "share_of_atoms": 0.25, "formation_energy_eV_per_atom": -0.329, "structure_is_from": "the Materials Project"}], "energy_above_that_mixture_meV_per_atom": 43}, "structure": {"cell": {"a": 5.233, "c": 3.715}, "sites": [["La", "2e", 0, 0.5, 0.5], ["Cu", "1a", 0, 0, 0], ["Zn", "1c", 0.5, 0.5, 0]], "relaxed_in": "r²SCAN", "before_relaxation": {"source": "a calculated one from the Alexandria database", "space_group": "P4/mmm", "cell": {"a": 5.249, "c": 3.726}, "sites": [["La", "2e", 0, 0.5, 0.5], ["Cu", "1a", 0, 0, 0], ["Zn", "1c", 0.5, 0.5, 0]]}}, "notes_on_the_results": {"notes": ["Another structure of this formula, one built by analogy with a form of Tb₂CuZn, in space group P4/mmm too but with its atoms arranged differently, lies 12 meV per atom below the crystal. That structure has a formation energy of −0.215 eV per atom and 25.4 Å³ per atom, and is listed with 4 atoms in its primitive cell. On its own mesh of k-points, that structure's gap is zero in r²SCAN.", "No lower state came from starting with parallel or opposed spins."]}, "run_times": {"relaxation_and_ground_state": ["The learned potential PET-MAD, first guess at the structure, which DFT may not use (4 atoms): 8 s on 4 vCPUs (Intel Xeon).", "r²SCAN single point, 17 runs: from 6 s (4 atoms, 300 k-points, light settings) to 44 s (8 atoms, 160 k-points, spin-polarised, light settings) on 4 vCPUs (Intel Xeon), summing to 4.2 min.", "r²SCAN relaxation (4 atoms, 350 k-points, 4 steps): 13 s on 4 vCPUs (Intel Xeon).", "r²SCAN relaxation (4 atoms, 1,944 k-points, 4 steps): 6 s on 16 vCPUs (AMD EPYC).", "r²SCAN single point with band energies (4 atoms, 432 k-points, bands at 213 k-points): 14 s on 4 vCPUs (Intel Xeon).", "Together these used 21 vCPU-minutes."]}}